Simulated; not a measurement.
{"formula": "Y2RuAl4Ge2", "space_group": "I4/mmm", "property": "relaxed structure and formation energy", "method": {"name": "r²SCAN", "program": "dft", "known_error": "On alloys and other crystals with few anions or none in our tests, it missed measured formation enthalpies by 0.05 eV per atom and volumes by 1.5% on average. Its competing phases and elements may have used one too. Put on one zero, their energies agreed within 0.13 meV per atom in nine of ten, but about one magnetic run in fifty ended in another state."}, "notes": ["A learned potential took the relaxation's first steps, and DFT finished it. No distortion of lower symmetry was looked for, except any that an order of spins or orbitals brings, so the crystal may be unstable against one.", "The hull is built from a list of measured and predicted phases of these elements, in the same method. Most of those were relaxed by a learned potential and then loosely by DFT, which in a few left the potential's cell as it was.", "In our tests the cohesive energies of 22 transition metals missed by 0.4 eV per atom on average, and a compound carries its elements' errors in proportion.", "The states at the Fermi level are averaged over about 0.1 eV.", "Our list of phases has no other structure of this formula, so none was compared."], "structure": {"cell": {"a": 4.183, "c": 19.75}, "sites": [["Y", "4e", 0, 0, 0.184], ["Ru", "2a", 0, 0, 0], ["Al", "8g", 0, 0.5, 0.0675], ["Ge", "4e", 0, 0, 0.3355]], "relaxed_in": "r²SCAN", "before_relaxation": {"source": "a guess, made by putting other elements into another crystal's structure, and relaxing or resizing it with learned potentials", "space_group": "I4/mmm", "cell": {"a": 4.187, "c": 19.731}, "sites": [["Y", "4e", 0, 0, 0.1827], ["Ru", "2a", 0, 0, 0], ["Al", "8g", 0, 0.5, 0.0672], ["Ge", "4e", 0, 0, 0.3356]]}}, "values": {"formation_energy_eV_per_atom": -0.748, "energy_above_hull_meV_per_atom": 0, "cohesive_energy_eV_per_atom": 4.82, "band_gap_eV": 0.0, "states_at_fermi_level_per_eV_per_atom": 0.37, "unenhanced_sommerfeld_coefficient_mJ_per_K2_per_mol_of_atoms": 0.87, "density_g_per_cm3": 5.11, "volume_Å3_per_atom": 19.2, "magnetic_order": "none", "dimensions_of_bonding": 3, "is_polar": false, "nearest_neighbours_Å": {"Ru–Al": 2.48, "Al–Ge": 2.84, "Y–Ge": 2.98}, "neighbours": {"Y": "5 Ge (4 at 2.98 and 1 at 2.99 Å) and 4 Al at 3.11 Å", "Ru": "8 Al at 2.48 Å [cube]", "Al": "2 Ru at 2.48 Å, 5 Al (1 at 2.67 and 4 at 2.96 Å), 2 Ge at 2.84 Å and 2 Y at 3.11 Å", "Ge": "4 Al at 2.84 Å and 5 Y (4 at 2.98 and 1 at 2.99 Å)"}, "shortest_distances_of_other_pairs_Å": {"Y–Ru": 3.63, "Y–Y": 3.94}, "lowest_mixture_of_other_formulas": [{"formula": "YAlGe", "space_group": "Cmcm", "share_of_atoms": 0.667, "formation_energy_eV_per_atom": -0.724, "structure_is_from": "the Materials Project"}, {"formula": "RuAl2", "space_group": "Fddd", "share_of_atoms": 0.333, "formation_energy_eV_per_atom": -0.769, "structure_is_from": "the Materials Project"}], "energy_above_that_mixture_meV_per_atom": -9}, "notes_on_the_results": {"notes": ["The formation energy is relative to hcp Y (ferromagnetic in r²SCAN, unlike the real metal; the moments lower it by about 40 meV per atom), hcp Ru, fcc Al and diamond Ge.", "The relaxed crystal is itself among the listed phases, one built by analogy with a form of Gd₂CoAl₄Ge₂.", "No lower state came from starting with parallel or opposed spins."]}, "run_times": {"relaxation_and_ground_state": ["The learned potential PET-MAD, first guess at the structure, which DFT may not use (9 atoms): 14 s on 4 vCPUs (AMD EPYC).", "r²SCAN single point, 10 runs: from 6 s (9 atoms, 200 k-points, light settings) to 32 s (18 atoms, 100 k-points, spin-polarised, light settings) on 4 vCPUs (AMD EPYC), summing to 2.8 min.", "r²SCAN single point, 2 runs (18 atoms, 100 k-points, spin-polarised, light settings): 16 to 17 s each on 16 vCPUs (AMD EPYC).", "r²SCAN relaxation (9 atoms, 243 k-points, 5 steps): 15 s on 4 vCPUs (AMD EPYC).", "r²SCAN single point with band energies (9 atoms, 256 k-points, bands at 157 k-points): 13 s on 16 vCPUs (AMD EPYC).", "Together these used 25 vCPU-minutes."]}}